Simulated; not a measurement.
{"formula": "PbLa2Br8", "space_group": "C2/m", "property": "orbital make-up of the electronic states", "method": {"name": "r²SCAN+rVV10, with Löwdin's projections of the states", "program": "our DFT code", "known_error": "In our tests on 61 crystals, our DFT code and VASP agreed within 0.05 eV on a centre and 1 point on a share nine times in ten, but another choice of orbitals often changes a share by 10 to 60% of itself, and typically moves a centre by 0.1 eV, or by 0.3 for an early metal's d and 0.7 for a metal's p."}, "notes": ["Our DFT code projects the states on free atoms' orbitals, made orthogonal by Löwdin's method, and our own script averages over energy, so counts and shares are approximate.", "A shell's centre is the mean energy of the middle 80% of its filled states, over all its element's atoms, and its marks are the means around their 10% and 90% points. Its count includes its share of the bonds, so a formally empty shell has one too.", "Energies are from the valence-band top, and states are counted down to −12 eV, or −17 for Pb 6s, Pb 6p, La 5d and Br 4p. A shell may have gaps between its marks, so its centre is a mean and needn't be a level. Weight in a distant band can pull a mark far out, and the centre too.", "The shares of the highest filled and the lowest empty state are means over any states that are degenerate with them. Those within 0.3 eV can differ, since a flatter band nearby can outweigh that state.", "The rest of the states lies in shells that aren't named, such as most elements' outer s, or in no orbital, as between the atoms. Most metals' empty p shells aren't projected on, so their neighbours' counts and shares take in part of that weight.", "The d shell of La is wide enough to take in part of the neighbours' states, so its weight in the filled states can be too high.", "The f shell of La is empty in the free atom, so its count is mixed in from other states, and its weight in the filled states depends much on the projection.", "r²SCAN puts the empty f levels of La too low, so their share of the lowest empty states can be too high.", "These states are calculated without spin–orbit coupling, which would split Br 4p and Pb 6p.", "The remaining notes are on the crystal's structure and ground state.", "Without spin–orbit coupling, the gap in r²SCAN+rVV10 of a halide of Tl or Pb is typically about 10% too narrow.", "With spin–orbit coupling a gap in r²SCAN+rVV10 is usually too narrow, so it needn't be nearer the real one than the gap without."], "values": {"filled_shells": {"Pb 6s": {"electrons_per_atom": 2.0, "centre_eV": -6.42, "lower_mark_eV": -7.7, "upper_mark_eV": -0.5}, "Pb 6p": {"electrons_per_atom": 1.4, "centre_eV": null, "lower_mark_eV": null, "upper_mark_eV": -1.4}, "La 5d": {"electrons_per_atom": 1.6, "centre_eV": null, "lower_mark_eV": null, "upper_mark_eV": -1.3}, "La 4f": {"electrons_per_atom": 0.2, "centre_eV": -1.5, "lower_mark_eV": -2.5, "upper_mark_eV": -0.6}, "Br 4p": {"electrons_per_atom": 5.4, "centre_eV": -1.88, "lower_mark_eV": -3.2, "upper_mark_eV": -0.7}}, "shares_within_0.3_eV_of_the_valence_band_top_percent": {"Br 4p": 84, "Pb 6s": 13, "La 5d": 1, "La 4f": 1, "the rest": 1}, "shares_within_0.3_eV_of_the_conduction_band_bottom_percent": {"La 4f": 91, "La 5d": 5, "Pb 6p": 2, "Br 4p": 1, "the rest": 1}, "shares_of_the_highest_filled_state_percent": {"Br 4p": 89, "Pb 6s": 9, "La 5d": 1, "the rest": 1}, "shares_of_the_lowest_empty_state_percent": {"La 5d": 45, "Pb 6p": 23, "La 4f": 20, "Br 4p": 6, "the rest": 7}}, "structure": {"cell": {"a": 21.67, "b": 4.293, "c": 7.744, "beta": 90.05}, "sites": [["Pb", "2a", 0, 0, 0], ["La", "4i", 0.3386, 0, 0.6699], ["Br", "4i", 0.1088, 0, 0.5462], ["Br", "4i", 0.1407, 0, 0.0411], ["Br", "4i", 0.2646, 0, 0.3137], ["Br", "4i", 0.481, 0, 0.7358]], "relaxed_in": "r²SCAN+rVV10", "starting_structure": "a calculated one from the Alexandria database"}, "ground_state": {"method": "r²SCAN+rVV10", "program": "our DFT code", "energy_above_hull_meV_per_atom": 45, "magnetic_order": "none"}, "notes_on_the_results": {"notes": ["Part of Pb 6p lies far down, among the s bands, which pull its lower mark down to −14.0 eV, and can pull its centre too, which comes out at −3.90 eV, so neither is given as a value.", "Part of La 5d lies far down, among the s bands, which pull its lower mark down to −13.4 eV, and can pull its centre too, which comes out at −3.42 eV, so neither is given as a value."]}, "run_times": {"this_property": ["Our DFT code, r²SCAN+rVV10 single point with density of states (11 atoms, 144 k-points, 1,183-point k-mesh for the density of states): 1.8 min on 16 vCPUs (Intel Xeon)."]}}